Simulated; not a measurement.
{"step": "Rh(CH2CHCH2)3* + O* → Rh(CH2CHCH2)2* + CH2CHCH2O*", "covered_by": "CO*, 9 in the cell, or 5.7 a nm²", "face": "Rh(111)", "about": "Part of a network of reactions for the thermal atomic layer deposition of Rh on itself. The slab was cut from the crystal at rev-vdW-DF2's lattice (a = 3.811 Å), and is 6.6 Å thick, with its lowest 50% of atoms held. In rev-vdW-DF2's tests of this slab with Cl, CO and an adatom, a finer k-mesh than the energies' moved an energy of adsorption by up to 0.01 eV (0.6%), a wider cell (where the site was the same) by 0.04 eV (2.1%), and more held layers by 0.06 eV (3.0%), where the percentages are of those energies' mean size. The clean slab has no moment in rev-vdW-DF2, but r²SCAN+rVV10 has a magnetic state that is 3 meV an atom lower, which isn't used.", "method": "Plane-wave PAW DFT in our DFT code. rev-vdW-DF2 made the structures and vibrations, from starts that learned potentials proposed, and r²SCAN+rVV10, optB88-vdW and RPBE are single points on those structures. optB88-vdW is close kin to rev-vdW-DF2, so their agreement shows little. RPBE has no dispersion, so it binds large fragments too weakly, to the slab and to each other. A star marks what is adsorbed. Energies are electronic, with no zero-point energy unless they say so. PET-MAD ran with D3 dispersion. The slab is Rh100, with its lowest 50 atoms held, in a cell of 1.57 nm² by 27.5 Å, with a dipole correction. Its k-mesh is 2×2 shifted for structures and 3×3 for energies, which are extrapolated from a Gaussian smearing of 0.2 eV. Each energy had a search for lower electronic states. rev-vdW-DF2's also tested for a magnet, and the other methods have spin only where it found one. In a bond or a structure the slab's atoms are marked (s) and the layer's (l), and z is from the slab's highest atom under the layer alone. Atoms count as bonded within 1.22 times the sum of their covalent radii plus 0.1 Å, and hollows of different stacking aren't told apart. Wavenumbers are with the slab held still, so by the reduced mass the stretch of a bond to one of its atoms is too low, by up to about half where that atom is much the lighter. The layer is held still too, so the stretch of a heavy atom's bond to one of its light atoms can be several times too low. The layer's copies are spectators, and whatever the equation names is added to them. Every structure has that same count, which stay whole on the slab but are arranged anew, and its energy is taken against the layer alone, as its own search arranged it, which needn't be the lowest way. What is added can squeeze the spectators into the rest of a small cell, which can cost more than on a wide face at this coverage. Only a metal atom that is added, bare or in a complex, may bond to spectators, and not if one of its ligands is their like. Any other bond to one counts as another species, and so as another step. Whether such a layer would form, or last at a process's temperature, isn't tested here. Each reactant and product is at its lowest found, in a cell of its own with the whole layer. But Rh(CH2CHCH2)3* was sought by landing the free molecule, so a lower form may lie behind a barrier. A path may pass through such a form, and the values still count from the given one.", "the_layer_alone_in_rev-vdW-DF2": {"copies_by_their_bonds": {"C to 3 Rh": 9}}, "search": "The learned potential PET-MAD began 64 scans, tried tops in 80 further arrangements of the spectators, and refined the lowest. DFT tried 2 of its lowest paths, and a lower one may exist. Moves between sites, of the spectators too, are taken to be faster than the step.", "known_errors": ["Against 15 barriers of small molecules on Ru, Rh, Ir and NiAl, derived from measurements (three are those of functionals that match molecular beams, one of them RPBE), the mean absolute error was 0.41 eV (46% of the mean size) in rev-vdW-DF2, 0.50 (55%) in r²SCAN+rVV10, 0.35 (39%) in optB88-vdW and 0.16 (18%) in RPBE. On average rev-vdW-DF2 put the 7 from the gas 0.56 eV (77%) too low, the 5 splittings on the surface 0.29 eV (31%) too low and the 3 recombinations 0.28 eV (22%) too high. In rev-vdW-DF2, 29 differences between them of over 0.2 eV (0.87 on average) were 58% off, and 86% had the right sign. So rev-vdW-DF2 missed our pass mark (0.2 eV and 25%, with differences under 50% off and 85% right in sign). RPBE met it. Trends between faces are barely tested. No measured case had a halogen, a precursor or a large ligand, or was on Mo or a silicide.", "In all 26 whole reactions that were checked against tabulated enthalpies (of metal halides, carbonyls and RuO₄), all four methods put the way from the gaseous precursor to the film too far uphill, by a mean 1.6 to 1.9 eV a molecule (47% to 57% of the mean size). Their spread doesn't show this error, and how it's shared among the steps is unknown.", "That check is of clean faces. Among spectators only two values were checked, water's binding among O on Ru and CO's barrier to burning among O on Rh (with 0.44 of a layer, against the measured 0.5), and the mean absolute error was 0.18 eV (20% of the mean size) in rev-vdW-DF2, 0.33 (37%) in r²SCAN+rVV10, 0.18 (21%) in optB88-vdW and 0.27 (30%) in RPBE. These are too few for a pass.", "A lower arrangement may exist. A fragment that is no step's reactant has seldom had such a start.", "Of 161 random states and tops on covered faces, a search twice as long from another seed found one lower by over 0.1 eV for 29 (18%), by 1.12 eV at most, and only a higher one for 25. It found one for 1 of the 2 that had none.", "In 14 random cases with no spin in the narrower cells, VASP's r²SCAN+rVV10 gave the saddles' heights over their two ends within 0.008 eV of this program's on average (1.0% of their mean size), and 0.04 eV at worst."], "outcome": "The top is a saddle that was converged on DFT's forces, with a negative curvature along its mode. DFT relaxations from its two sides gave the structures before and after it. Those could stop at 0.05 eV/Å, so either may be a shelf and no true minimum. It's the highest point of a path of several stages, not all of which DFT followed.", "top_above_the_reactants_eV": {"covered": {"rev-vdW-DF2": 1.86, "r²SCAN+rVV10": 2.21, "optB88-vdW": 1.85, "RPBE": 0.46, "range": "1.75 eV, 110% of their mean size (0.36 eV without RPBE)"}, "clean": {"rev-vdW-DF2": 1.43, "r²SCAN+rVV10": 1.58, "optB88-vdW": 1.31, "RPBE": 1.15}}, "top_above_the_products_eV": {"covered": {"rev-vdW-DF2": 2.99, "r²SCAN+rVV10": 3.33, "optB88-vdW": 2.95, "RPBE": 1.89, "range": "1.44 eV, 52% of their mean size (0.38 eV without RPBE)"}, "clean": {"rev-vdW-DF2": 1.64, "r²SCAN+rVV10": 1.85, "optB88-vdW": 1.55, "RPBE": 1.67}}, "reaction_energy_eV": {"covered": {"rev-vdW-DF2": -1.13, "r²SCAN+rVV10": -1.12, "optB88-vdW": -1.1, "RPBE": -1.42, "range": "0.32 eV, 27% of their mean size (0.03 eV without RPBE)", "signs": "agree"}, "clean": {"rev-vdW-DF2": -0.21, "r²SCAN+rVV10": -0.27, "optB88-vdW": -0.24, "RPBE": -0.52}}, "rates": {"about": "By transition-state theory, at kT/h over the highest in free energy of the top and the two sides, with no tunnelling, diffusion or count of equivalent paths. Where two fragments meet, a constant is per site, and is to be multiplied by both coverages. The adsorbate's atoms vibrate harmonically on a rigid slab, with imaginary modes and those under 50 cm⁻¹ raised to that, which understates the entropy of what is loosely bound. They leave out the layer's own vibrations and the entropy of its arrangements.", "°C": [200, 300, 400], "forward": {"rev-vdW-DF2_zero_point_change_to_the_top_eV": 0.05, "rev-vdW-DF2_prefactor_over_the_top_at_300_°C_per_s": "5.1e+14", "log10_rate_constant_per_s": {"rev-vdW-DF2": [-5.7, -2.1, 0.5], "r²SCAN+rVV10": [-9.4, -5.1, -2.1], "optB88-vdW": [-5.5, -1.9, 0.6], "RPBE": [9.2, 10.2, 11.0], "range": [18.6, 15.3, 13.1], "range_without_RPBE": [3.9, 3.2, 2.7]}}, "backward": {"rev-vdW-DF2_zero_point_change_to_the_top_eV": -0.05, "rev-vdW-DF2_prefactor_over_the_top_at_300_°C_per_s": "4.6e+13", "log10_rate_constant_per_s": {"rev-vdW-DF2": [-17.7, -12.2, -8.3], "r²SCAN+rVV10": [-21.3, -15.1, -10.8], "optB88-vdW": [-17.2, -11.8, -8.0], "RPBE": [-5.9, -2.5, 0.0], "range": [15.4, 12.6, 10.8], "range_without_RPBE": [4.1, 3.3, 2.8]}}}, "in_rev-vdW-DF2": {"apart": {"Rh(CH2CHCH2)3*": "Rh to 3 Rh; C to 1 Rh (×3); C to 2 Rh; H to 1 Rh", "O*": "O to 3 Rh", "Rh(CH2CHCH2)2*": "Rh to 4 Rh; C to 1 Rh (×3)", "CH2CHCH2O*": "C to 1 Rh (×2); O to 2 Rh"}, "along_the_path": {"before": {"eV_against_the_top_on_the_structures_mesh": -1.34, "parting_Rh1–C21_Å": 2.46, "forming_C23–O26_Å": 3.04, "bonded": "C to 1 Rh (×3); O to 3 Rh"}, "top": {"eV_against_the_top_on_the_structures_mesh": 0.0, "parting_Rh1–C21_Å": 2.94, "forming_C23–O26_Å": 1.95, "bonded": "C to 1 Rh (×2); O to 3 Rh"}, "after": {"eV_against_the_top_on_the_structures_mesh": -0.85, "parting_Rh1–C21_Å": 3.08, "forming_C23–O26_Å": 1.41, "bonded": "C to 1 Rh (×2); O to 2 Rh"}}, "at_the_top": {"bonds_to_the_slab_Å": {"C18–Rh(s)": [2.13], "C21–Rh(s)": [2.28], "O26–Rh(s)": [2.02, 2.02, 2.24]}, "own_bonds_Å": {"Rh1–C2": 2.12, "Rh1–C5": 2.15, "C2–C5": 1.43, "Rh1–C7": 2.25, "C5–C7": 1.4, "Rh1–C10": 2.1, "Rh1–C13": 2.13, "C10–C13": 1.43, "Rh1–C15": 2.24, "C13–C15": 1.4, "C18–C21": 1.48, "C21–C23": 1.42}, "bader_charge_e": 0.07, "bader_charges_e": {"Rh1": 0.5, "C2": -0.08, "C5": -0.05, "C7": -0.09, "C10": -0.06, "C13": -0.03, "C15": -0.11, "C18": -0.18, "C21": -0.09, "C23": 0.07, "O26": -0.75}, "work_function_eV": {"the_layer_alone": 6.86, "with_it": 4.79}, "wavenumbers_cm-1": "480i 27 44 57 60 75 96 135 144 152 165 189 214 261 290 319 329 368 371 381 406 414 433 440 523 536 542 681 728 743 753 780 787 839 899 902 907 929 945 956 964 970 978 990 993 1008 1013 1022 1111 1147 1178 1186 1223 1228 1313 1357 1380 1384 1409 1448 1458 1489 1492 2697 2848 2939 2968 3013 3016 3043 3052 3073 3082 3102 3103 3105 3114 3133", "to_the_nearest_spectators_Å": ["H20–O(l) 2.29", "H6–O(l) 2.58", "H8–O(l) 2.92"], "structure_Å": "Rh1 0.00 0.00 4.24; C2 -0.18 -1.61 5.60; H3 0.72 -1.87 6.16; H4 -1.07 -1.44 6.20; C5 -0.32 -2.13 4.27; H6 0.47 -2.72 3.81; C7 -1.36 -1.63 3.48; H8 -2.32 -1.31 3.89; H9 -1.36 -1.85 2.40; C10 -1.57 1.06 5.15; H11 -1.96 1.72 4.37; H12 -2.33 0.48 5.67; C13 -0.34 1.38 5.83; H14 -0.14 0.97 6.82; C15 0.67 1.97 5.07; H16 0.42 2.69 4.28; H17 1.69 2.03 5.46; C18 0.28 1.24 1.99; H19 -0.39 0.38 2.27; H20 -0.09 2.21 2.32; C21 1.74 1.03 2.10; H22 2.36 1.93 2.26; C23 2.26 -0.17 2.67; H24 1.60 -0.91 3.16; H25 3.29 -0.20 3.00; O26 2.39 -1.54 1.29; Rh(s) -0.26 1.25 -0.07; Rh(s) 2.40 1.31 -0.06; Rh(s) 2.43 -3.36 -0.02; Rh(s) 1.06 -1.08 -0.16; Rh(s) 3.75 -1.00 -0.12; O(l) -0.04 4.49 2.49; O(l) -0.17 -4.86 2.51; O(l) -4.13 0.58 2.59"}}, "notes": ["Some of the clean face's values are from a cell of another width.", "The two faces' tops are bound in unlike ways, so their difference includes a change of path."], "doubts": ["Some of these results are doubtful; see the notes after them."], "notes_on_the_results": {"doubts": ["On PET-MAD 8 of 64 starts of Rh(CH2CHCH2)3* on the clean face broke up, so it may split as it lands. Its state is only the lowest that stayed whole.", "Past the top the new bond has formed, but the products are still joined. DFT didn't follow the rest of the way, so the barrier may be too low.", "On the clean face, past the top the new bond has formed, but the products are still joined. DFT didn't follow the rest of the way, so the barrier may be too low."]}, "run_times": ["a search for a fragment's layers with the learned potential PET-MAD (162 atoms): 3,281 s on 16 vCPUs (AMD EPYC).", "anneals by molecular dynamics, and relaxations with a learned potential, and not DFT (118 atoms): 119 s on one shared H100.", "relaxations with a learned potential, and not DFT (118 atoms): 2 s on one shared H100.", "rev-vdW-DF2 relaxation of a slab in our DFT code, 4 runs (118 atoms): 148 to 1,410 s each on 16 vCPUs (AMD EPYC, Intel Xeon).", "rev-vdW-DF2 single point on a slab in our DFT code, with a search for lower electronic states, 3 runs (118 atoms): 60 to 1,902 s each on 16 vCPUs (AMD EPYC, Intel Xeon).", "a search for a fragment's poses with the learned potential PET-MAD (125 atoms): 641 s on 16 vCPUs (AMD EPYC).", "a search for a step's saddles with the learned potential PET-MAD, 2 runs (126 to 144 atoms): 6,554 to 11,240 s each on 16 vCPUs (AMD EPYC).", "a search for a fragment's poses among spectators with the learned potential PET-MAD (143 atoms): 674 s on 16 vCPUs (Intel Xeon).", "rev-vdW-DF2 search for a saddle and its ends in our DFT code, with the learned potential PET-MAD choosing the steps, 2 runs (144 atoms): 2,521 to 12,700 s each on 16 vCPUs (AMD EPYC).", "r²SCAN+rVV10 single point on a slab in our DFT code, with a search for lower electronic states, 2 runs (118 to 144 atoms): 494 to 672 s each on 16 vCPUs (AMD EPYC).", "optB88-vdW single point on a slab in our DFT code, with a search for lower electronic states, 2 runs (118 to 144 atoms): 182 to 214 s each on 16 vCPUs (AMD EPYC, Intel Xeon).", "RPBE single point on a slab in our DFT code, with a search for lower electronic states, 2 runs (118 to 144 atoms): 122 to 326 s each on 16 vCPUs (AMD EPYC, Intel Xeon).", "rev-vdW-DF2 relaxation of a held top in our DFT code, with the learned potential PET-MAD choosing the steps (144 atoms): 181 s on 16 vCPUs (AMD EPYC).", "a run of our DFT code that needed more memory (144 atoms): 498 s on 16 vCPUs (AMD EPYC).", "rev-vdW-DF2 single point on a slab in our DFT code, with a search for lower electronic states (144 atoms): 1,608 s on 32 vCPUs (Intel Xeon).", "rev-vdW-DF2 force constants of an adsorbate by finite differences in our DFT code, 5 runs (144 atoms): 1,785 to 4,290 s each on 16 vCPUs (AMD EPYC, Intel Xeon)."]}